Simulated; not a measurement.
{"formula": "Sc4IrPt3", "space_group": "Pmmm", "property": "plasma frequency and Fermi velocity", "method": {"name": "r²SCAN", "program": "The DFT code and BoltzTraP2 26.3.1", "known_error": "In our tests on 28 metals, its plasma frequencies missed the measured ones by 13% in the median and were mostly too high, most of all in the magnets Fe and FeSn, at 1.7 and 2.6 times the measured."}, "notes": ["BoltzTraP2 interpolated the bands from 632 irreducible k-points. The sums over the Fermi surface are at 300 K, without spin–orbit coupling. The plasma frequency is Drude's, unscreened. All electrons are taken to have one mean free path λ, which isn't calculated. Correlations that make electrons heavier are left out."], "structure": {"cell": {"a": 3.198, "b": 4.669, "c": 9.34}, "sites": [["Sc", "1a", 0, 0, 0], ["Sc", "1c", 0, 0, 0.5], ["Sc", "2r", 0, 0.5, 0.2459], ["Ir", "1f", 0.5, 0.5, 0], ["Pt", "1h", 0.5, 0.5, 0.5], ["Pt", "2s", 0.5, 0, 0.2478]], "relaxed_in": "r²SCAN", "starting_structure": "a calculated one from the Alexandria database"}, "values": {"plasma_frequency_eV": 6.5, "rms_fermi_velocity_1e5_m_per_s": 7.63, "resistivity_times_mean_free_path_1e-16_ohm_m2": 9.21, "lowest_plasma_frequency_eV": 5.79, "highest_plasma_frequency_eV": 6.9, "resistivity_times_mean_free_path_along_best_axis_1e-16_ohm_m2": 8.26, "resistivity_times_mean_free_path_along_worst_axis_1e-16_ohm_m2": 11.4}, "ground_state": {"method": "r²SCAN", "program": "dft", "energy_above_hull_meV_per_atom": 21, "magnetic_order": "none"}, "notes_on_the_results": {"notes": ["The plasma frequency is 6.90 eV along b, 6.75 along c and 5.79 along a, with a root mean square of 6.50. On their own k-mesh, these sums have 0.48 states per eV and atom at the Fermi level.", "The resistivity times λ is 8.26 × 10⁻¹⁶ Ω m² along b, 8.58 along c and 11.4 along a, with a harmonic mean of 9.21."]}, "run_times": {"this_property": ["r²SCAN single point with band energies (8 atoms, 324 k-points, bands at 107 k-points): 23 s on 4 vCPUs (AMD EPYC).", "r²SCAN single point with band energies, 4 runs (8 atoms, 324 k-points): from 9 s to 16 s (both of those: bands at 320 k-points) on 16 vCPUs (AMD EPYC), summing to 48 s.", "BoltzTraP2, band interpolation and Boltzmann transport, 3 runs (8 atoms): from 12 s (7 bands, 632 irreducible k-points) to 13 s (6 bands, 249 irreducible k-points) on 4 vCPUs (AMD EPYC), summing to 38 s.", "Together these used 17 vCPU-minutes."]}}